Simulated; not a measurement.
{"material": "amorphous As₂₈Sb₆Te₅₂Se₁₄", "family": "selector and phase-change alloys", "design": {"base": "Te", "second": "As", "second_percent": 28, "third": "Se", "third_percent": 14, "fourth": "Sb", "fourth_percent": 6}, "nominal_atomic_percent": {"As": 28.0, "Sb": 6.0, "Se": 14.0, "Te": 52.0}, "method": "One cell of this glass, which learned potentials quenched from the melt and DFT then relaxed. One cell's values scatter about the glass's. The melts were cooled under a load, which was chosen to bring six trial glasses near their measured densities. So fast a quench leaves more disorder than a real glass has, and the composition may really crystallise or unmix. VASP then calculated the cells in r²SCAN+rVV10 at one k-point, without spin. A cell counts as relaxed if no force is over 0.15 eV/Å. A learned potential proposes how the ions follow a strain or a field, and directions in which it slides are pinned. That can leave one cell's modulus a fifth too high. The moduli are Voigt's averages, an upper bound. Neighbours are counted within 0.4 Å of the sum of their covalent radii but not across four-membered rings, and their means are over the atoms. The mean bond length averages each kind of bond's median. The formation energy is from the elements' crystals and molecules, whose runs had their own cutoff and k-meshes, with no correction. The electrons' responses are plain r²SCAN's. The spectrum is of independent electrons on a finer mesh, with the empty bands raised by HSE06's shift. Tauc's line is fitted where α is 100,000 to 400,000 per cm. The index is at 1550 nm, from that spectrum alone. The index leaves out the defects' absorption, below the Tauc gap or under 0.25 eV in r²SCAN. A nearly gapless cell's index can be a fifth from the others'.", "check_against_measurements": {"summary": "Against measurements on chalcogenide films and glasses, this method's mean error, and its root-mean-square error in a change, were: density 3% low and 4% (32 cases, and 1 with no value); Young's modulus 14% low and 20% (32 cases); index 7% high and 11% (18 cases); dielectric constant κ 4% high and 24% (8 cases, and 2 with no value); Tauc gap 22% low and 29% (27 cases). Over amorphous materials of all sorts, they were 1% high and 2% for 50 bond lengths, and 1% high and 13% for 53 coordination numbers. Between like materials the Tauc gap did no better than predicting no change. There were too few cases to judge dielectric constant κ. No formation energy or thermal conductivity was compared.", "properties": {"density": {"bar": "met", "least_change_taken_as_resolved": "10%"}, "Young's modulus": {"bar": "missed, with an error in a change of 20%, against a bar of 13% and 44% for predicting no change", "least_change_taken_as_resolved": "22%"}, "refractive index": {"bar": "missed, with an error in a change of 11%, against a bar of 3.5% and 22% for predicting no change", "least_change_taken_as_resolved": "13%"}, "mean bond length": {"bar": "missed, with an error in a change of 2.7% among films, against a bar of 2% and 22% for predicting no change", "least_change_taken_as_resolved": "4%"}, "mean coordination number": {"bar": "missed, with an error in a change of 13% (15% among films), against a bar of 10% and 69% for predicting no change", "least_change_taken_as_resolved": "17%"}}, "failed": {"Tauc gap, between like materials": "an error in a change of 29%, against a bar of 9% and 24% for predicting no change"}}, "atoms_in_the_cell": {"As": 28, "Sb": 6, "Se": 14, "Te": 52}, "density_g_per_cm3": 5.252, "youngs_modulus_gpa": 17.508, "mean_coordination": 2.42, "mean_bond_length_angstrom": 2.658, "formation_energy_ev_per_atom": 0.059, "refractive_index": 3.874, "tauc_gap_ev": 0.897, "bulk_modulus_gpa": 14.806, "shear_modulus_gpa": 6.719, "hse06_gap_between_levels_at_gamma_ev": 0.991, "failures": ["It gave no response to a field. The electrons didn't reach self-consistency."], "structure_from_the_learned_potential": {"cubic_cell_side_angstrom": 14.817, "positions_angstrom": {"As": [[13.892, 4.073, 4.384], [4.595, 2.755, 4.671], [10.854, 0.165, 7.198], [13.551, 8.807, 9.409], [2.126, 11.936, 4.566], [1.694, 12.154, 0.674], [5.801, 10.623, 5.438], [11.77, 9.383, 5.698], [12.624, 7.956, 2.832], [3.455, 8.846, 7.502], [5.196, 12.993, 14.613], [9.404, 4.862, 0.835], [14.379, 0.588, 4.913], [3.678, 5.614, 10.621], [11.083, 6.282, 3.767], [2.772, 11.179, 8.116], [7.706, 0.893, 14.378], [1.151, 1.872, 10.067], [12.524, 0.594, 8.981], [3.868, 12.491, 1.83], [12.173, 12.943, 6.699], [3.562, 6.356, 13.85], [5.785, 8.692, 8.425], [12.322, 10.327, 12.359], [5.915, 2.469, 6.738], [5.795, 6.365, 7.464], [6.011, 1.299, 3.267], [10.054, 13.278, 10.599]], "Sb": [[6.592, 6.293, 12.203], [10.455, 5.374, 10.861], [4.253, 14.495, 10.365], [8.415, 4.383, 4.557], [0.303, 12.835, 10.944], [2.017, 1.147, 13.595]], "Se": [[10.526, 7.302, 5.855], [3.224, 2.345, 11.136], [11.367, 9.938, 3.417], [9.08, 3.065, 2.409], [5.861, 14.1, 4.533], [14.632, 2.161, 3.09], [8.062, 2.058, 5.733], [14.747, 0.965, 12.017], [7.331, 9.108, 6.439], [4.217, 1.073, 1.568], [3.773, 5.32, 8.236], [3.96, 9.05, 5.173], [14.23, 11.581, 13.174], [7.235, 13.762, 0.884]], "Te": [[12.682, 3.245, 8.328], [12.771, 3.921, 11.35], [1.82, 14.518, 8.634], [8.742, 14.032, 8.425], [11.301, 0.589, 1.822], [9.084, 12.292, 4.224], [11.826, 2.276, 14.402], [0.863, 3.832, 6.321], [9.048, 7.038, 2.268], [0.618, 11.225, 6.588], [0.573, 10.908, 2.686], [7.216, 11.522, 11.878], [6.938, 2.636, 10.634], [0.501, 14.522, 0.862], [12.419, 13.482, 0.115], [1.974, 14.525, 4.325], [4.404, 8.114, 11.054], [8.779, 7.978, 12.876], [7.136, 0.07, 11.864], [9.906, 3.998, 8.466], [9.92, 11.9, 14.802], [5.728, 11.956, 9.576], [4.911, 0.041, 6.8], [1.237, 6.57, 2.803], [12.702, 13.547, 4.032], [5.598, 2.496, 14.763], [11.445, 9.627, 14.726], [4.275, 9.87, 1.853], [2.818, 13.138, 12.4], [8.39, 3.805, 12.654], [5.728, 10.463, 14.06], [2.199, 8.638, 13.954], [1.429, 10.265, 10.18], [12.048, 4.806, 0.612], [5.847, 6.847, 0.183], [14.718, 7.819, 0.303], [11.027, 0.867, 11.094], [12.167, 12.109, 9.526], [11.897, 2.788, 5.511], [11.05, 7.753, 8.987], [0.681, 3.706, 14.321], [2.548, 5.701, 5.184], [2.794, 4.695, 0.931], [7.485, 5.653, 9.296], [0.978, 5.478, 10.765], [14.401, 7.927, 4.732], [0.013, 6.678, 8.454], [9.319, 9.355, 10.542], [13.495, 8.022, 11.93], [5.731, 4.94, 3.833], [6.864, 10.55, 3.013], [9.998, 11.329, 6.602]]}}, "structure_relaxed_by_dft": {"cubic_cell_side_angstrom": 14.95, "positions_angstrom": {"As": [[13.933, 4.081, 4.354], [4.751, 2.587, 4.932], [10.539, 14.64, 7.175], [14.221, 9.066, 9.676], [2.264, 12.322, 4.712], [1.567, 12.42, 0.633], [6.064, 10.429, 5.68], [11.748, 9.207, 6.077], [12.897, 8.077, 3.075], [3.174, 8.86, 7.494], [5.209, 13.154, 14.656], [9.581, 5.346, 0.589], [14.49, 0.539, 4.621], [3.734, 5.517, 10.902], [11.288, 6.303, 3.768], [2.751, 11.266, 8.051], [7.657, 0.884, 14.844], [1.392, 2.04, 9.891], [12.432, 0.441, 8.652], [3.829, 12.56, 1.708], [11.843, 12.589, 6.857], [3.825, 6.585, 14.16], [5.371, 8.62, 8.722], [12.674, 10.618, 12.555], [6.506, 2.349, 6.677], [5.56, 6.333, 7.694], [5.944, 1.142, 3.314], [10.353, 13.178, 10.81]], "Sb": [[6.909, 6.315, 12.593], [10.317, 5.478, 10.705], [4.432, 14.697, 10.392], [8.498, 4.441, 4.219], [0.348, 13.237, 10.824], [2.052, 1.28, 13.546]], "Se": [[10.772, 6.977, 5.983], [3.421, 2.394, 11.059], [11.568, 9.928, 3.795], [9.041, 3.397, 1.895], [5.403, 14.065, 4.538], [14.843, 2.3, 2.989], [8.418, 2.018, 5.232], [0.046, 1.143, 11.781], [7.628, 8.776, 6.341], [4.003, 1.009, 1.8], [3.556, 5.302, 8.509], [4.102, 9.039, 5.272], [14.081, 12.501, 13.069], [7.126, 13.79, 1.062]], "Te": [[12.338, 3.061, 7.998], [12.755, 4.115, 11.274], [2.307, 14.837, 8.538], [8.697, 13.729, 8.823], [10.955, 0.351, 2.674], [8.915, 12.325, 4.502], [12.213, 3.051, 13.815], [0.458, 3.88, 6.522], [9.335, 7.337, 2.294], [0.562, 11.663, 6.594], [0.571, 11.403, 2.908], [7.097, 11.356, 11.6], [6.945, 2.296, 11.156], [0.54, 14.832, 0.654], [10.967, 14.463, 0.037], [2.097, 14.917, 4.44], [4.387, 8.1, 11.094], [9.15, 8.089, 12.911], [7.636, 14.831, 12.394], [9.517, 4.025, 8.419], [9.843, 11.935, 0.049], [5.353, 11.947, 9.519], [6.092, 14.741, 6.965], [1.345, 6.564, 3.128], [13.15, 13.603, 3.271], [5.276, 2.125, 14.787], [12.064, 10.276, 0.131], [3.989, 9.914, 1.829], [2.809, 13.442, 12.414], [8.54, 3.836, 12.872], [5.78, 10.673, 13.974], [2.473, 9.002, 14.504], [1.6, 10.537, 10.307], [12.251, 5.29, 0.418], [6.133, 6.883, 0.38], [0.118, 8.196, 0.676], [11.248, 0.68, 10.96], [12.334, 12.042, 9.386], [11.849, 2.706, 5.262], [11.544, 7.786, 9.289], [0.718, 3.906, 14.44], [2.559, 5.25, 5.302], [2.897, 4.825, 0.89], [7.129, 5.356, 9.53], [1.067, 5.525, 11.209], [14.637, 7.971, 4.998], [0.175, 6.725, 8.847], [9.381, 9.209, 10.396], [14.308, 8.535, 12.275], [5.68, 4.781, 3.888], [7.134, 10.676, 3.227], [9.666, 10.805, 6.808]]}}, "run_times": ["melt and quench on a learned NEP in LAMMPS, and an anneal on PET-MAD-S 1.6, 6 runs (100 atoms): 967 to 1,066 s each on 4 vCPUs (AMD EPYC).", "r²SCAN+rVV10 relaxation in VASP, 6 runs (100 atoms): 1,178 to 3,020 s each on 16 vCPUs (AMD EPYC).", "r²SCAN response to a field in VASP, 2 runs (100 atoms): 3,425 to 3,476 s each on 16 vCPUs (AMD EPYC).", "r²SCAN+rVV10 force constants in VASP, 2 runs (100 atoms): 484 to 737 s each on 16 vCPUs (Intel Xeon).", "r²SCAN+rVV10 elastic constants in VASP, 6 runs (100 atoms): 1,196 to 1,470 s each on 16 vCPUs (AMD EPYC, Intel Xeon).", "HSE06 levels in VASP, 4 runs (100 atoms): 169 to 237 s each on 16 vCPUs (AMD EPYC, Intel Xeon).", "r²SCAN optical spectrum in VASP, 4 runs (100 atoms): 438 to 747 s each on 16 vCPUs (AMD EPYC, Intel Xeon).", "r²SCAN response to a field in VASP, with no result, 2 runs: 9,753 to 11,900 s each on 16 vCPUs (AMD EPYC)."]}